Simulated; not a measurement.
{"material": "amorphous Al₀.₇Y₀.₃O₁.₅ on 3C-SiC", "family": "amorphous insulators on silicon, germanium and other cubic channels", "design": {"channel": "3C-SiC", "host": "Al", "guest": "Y", "share": 0.3, "nitrogen": 0}, "what": "one cell of amorphous Al₀.₇Y₀.₃O₁.₅", "formula": "Al32Y14O69", "method": "Quenched from the melt with the learned potential PET-MAD, which also gave the vibrations, and relaxed with its cell in r²SCAN (our DFT code). The gap with vibrations is from one snapshot, so its difference from the gap at rest is noisy. A gap is at Γ. It passes over one filled level for every 20 anions, and up to as many empty ones that are spread over fewer than ten atoms. Our DFT code is version 0.2.0, and VASP is version 6.6.1, in our patched build r10. PET-MAD gives forces in two ways, as the gradient of its energy and by a quicker direct prediction, which needn't agree with it. This cell was quenched with the gradient, and the glasses in the method's own check against measurements with the direct forces. The optical permittivity is from r²SCAN in VASP.", "check_against_measurements": {"summary": "This method failed its check, against internal photoemission from one group on 12 channels and photoemission from seven groups on silicon. Between channels, a change in the insulator's conduction edge over the channel's valence edge was 0.68 eV off (root mean square), where 0.5 was allowed and predicting no change gives 0.70. A change of insulator was 0.69 eV off for electrons, against 0.64, and 0.87 for holes, against 0.92. Without silica, both were about twice as far off as predicting no change. Against internal photoemission, the conduction edges of insulators other than silica lay 0.5 eV too low on silicon, on average, and 0.5 eV too high on germanium. Barriers for holes were 0.7 eV too high on average, and Al₂O₃'s and HfO₂'s on silicon 0.9 to 2.3 eV too high. Nine of the alloy channels weren't compared, SiGe among them. The channel's gap, which the barrier for electrons subtracts, is unchecked, as are the density, the permittivity and the bonds.", "properties": {}}, "caveats": ["By our own rule, a cell is partly crystallised if its cations' strongest Bragg peak is over half a perfect crystal's. Glassy ones have 0.15 to 0.4 of it, and some lie between.", "The hybrid's gaps of these glasses can miss those of real films by about 2 eV either way. Silica's is 9.9 eV against a measured 8.9 (Afanas'ev and Stesmans, 2000)."], "quench_ps": 13.8, "partly_crystallised": false, "density_g_cm3": 3.894, "optical_permittivity_zz": 3.132, "gap_ev": {"r2scan": 4.441, "hse06": 5.486, "dielectric_dependent_pbe0": 6.9, "dielectric_dependent_pbe0_with_vibrations": 6.631}, "cations": {"Al": {"anions_around": 4.531, "median_bond_angstrom": 1.807}, "Y": {"anions_around": 7.357, "median_bond_angstrom": 2.346}}, "largest_force_left_ev_angstrom": 0.031, "structure_from_learned_potential": {"lattice_angstrom": [[11.121, 0.0, 0.0], [0.0, 11.121, 0.0], [0.0, 0.0, 11.121]], "sites_fractional": [["O", 0.5732, 0.7582, 0.8535], ["O", 0.183, 0.5591, 0.5468], ["O", 0.1832, 0.981, 0.1104], ["O", 0.7342, 0.5735, 0.7499], ["Al", 0.145, 0.9936, 0.4832], ["O", 0.7069, 0.3294, 0.8672], ["O", 0.5966, 0.2499, 0.1767], ["Al", 0.7338, 0.333, 0.2182], ["Y", 0.1391, 0.343, 0.9821], ["Al", 0.2798, 0.772, 0.35], ["O", 0.0193, 0.7021, 0.0904], ["Al", 0.5329, 0.0516, 0.7792], ["Al", 0.1364, 0.5927, 0.1466], ["O", 0.6899, 0.3595, 0.3792], ["Al", 0.8409, 0.3807, 0.9403], ["O", 0.7347, 0.7096, 0.3243], ["Al", 0.9586, 0.2616, 0.7084], ["Y", 0.6124, 0.5341, 0.3496], ["Al", 0.6961, 0.2853, 0.714], ["Al", 0.2328, 0.7063, 0.6081], ["O", 0.2059, 0.6519, 0.2836], ["O", 0.4953, 0.1752, 0.8908], ["O", 0.3594, 0.8038, 0.6834], ["O", 0.9873, 0.7752, 0.8648], ["Al", 0.9559, 0.648, 0.948], ["Al", 0.2639, 0.9436, 0.7021], ["O", 0.8732, 0.7292, 0.5898], ["O", 0.7716, 0.7828, 0.0476], ["O", 0.0027, 0.5144, 0.2155], ["O", 0.1519, 0.9581, 0.8255], ["O", 0.2568, 0.6755, 0.05], ["Al", 0.8717, 0.0149, 0.4285], ["O", 0.9013, 0.0002, 0.2749], ["Y", 0.303, 0.5091, 0.3879], ["Y", 0.6541, 0.1704, 0.0038], ["O", 0.1532, 0.3765, 0.3928], ["Y", 0.4161, 0.3589, 0.8334], ["Al", 0.1207, 0.5333, 0.7831], ["O", 0.7832, 0.8766, 0.7849], ["O", 0.9604, 0.3288, 0.853], ["O", 0.4934, 0.5485, 0.7696], ["O", 0.6013, 0.7249, 0.5933], ["O", 0.2249, 0.0689, 0.5976], ["O", 0.6333, 0.1442, 0.6942], ["Al", 0.8205, 0.3029, 0.4542], ["Y", 0.6171, 0.0537, 0.5046], ["O", 0.2015, 0.9037, 0.3625], ["O", 0.9936, 0.9882, 0.5161], ["O", 0.9946, 0.5155, 0.6749], ["O", 0.8008, 0.0269, 0.0402], ["Y", 0.9475, 0.1399, 0.1445], ["Y", 0.3205, 0.0843, 0.9548], ["Al", 0.6475, 0.8165, 0.729], ["Y", 0.1498, 0.8327, 0.9908], ["O", 0.7099, 0.4885, 0.1823], ["Y", 0.8454, 0.6266, 0.1765], ["O", 0.9635, 0.1043, 0.7415], ["O", 0.386, 0.0614, 0.2372], ["O", 0.363, 0.3037, 0.2636], ["O", 0.2407, 0.4389, 0.8249], ["Al", 0.228, 0.217, 0.6581], ["Al", 0.2344, 0.0135, 0.2515], ["O", 0.2036, 0.1967, 0.815], ["Al", 0.0728, 0.4399, 0.541], ["O", 0.5613, 0.9082, 0.1307], ["O", 0.3216, 0.2741, 0.0216], ["O", 0.0917, 0.2988, 0.6225], ["O", 0.0886, 0.2795, 0.1927], ["O", 0.7573, 0.9029, 0.4577], ["O", 0.3579, 0.299, 0.634], ["O", 0.4991, 0.6916, 0.039], ["O", 0.3635, 0.874, 0.952], ["O", 0.8147, 0.289, 0.0705], ["Al", 0.4936, 0.1836, 0.2851], ["Al", 0.4655, 0.8166, 0.5616], ["Al", 0.8496, 0.5772, 0.6384], ["Al", 0.2094, 0.2622, 0.2947], ["O", 0.1584, 0.852, 0.5981], ["O", 0.4797, 0.9082, 0.4345], ["Al", 0.0791, 0.1002, 0.8446], ["Y", 0.738, 0.9083, 0.2177], ["O", 0.4799, 0.4482, 0.0014], ["Al", 0.3779, 0.3982, 0.1196], ["O", 0.1964, 0.67, 0.7613], ["Al", 0.7503, 0.7408, 0.4851], ["O", 0.1741, 0.1199, 0.354], ["O", 0.795, 0.1443, 0.47], ["O", 0.8763, 0.2804, 0.288], ["Al", 0.4827, 0.9351, 0.2707], ["Y", 0.3713, 0.6802, 0.8577], ["O", 0.7288, 0.5642, 0.5224], ["Al", 0.761, 0.9057, 0.9414], ["O", 0.3771, 0.0319, 0.7684], ["O", 0.3452, 0.7128, 0.4817], ["Y", 0.9667, 0.8801, 0.6938], ["O", 0.2289, 0.4614, 0.1286], ["O", 0.6086, 0.9755, 0.9116], ["O", 0.4344, 0.542, 0.232], ["O", 0.0638, 0.1455, 0.9902], ["Al", 0.3874, 0.6706, 0.1464], ["O", 0.0618, 0.5345, 0.9296], ["O", 0.4997, 0.2084, 0.4446], ["O", 0.8285, 0.3108, 0.6299], ["Al", 0.0057, 0.3816, 0.299], ["Al", 0.5188, 0.849, 0.9886], ["Al", 0.481, 0.331, 0.5413], ["O", 0.3894, 0.801, 0.2416], ["O", 0.5605, 0.9312, 0.6607], ["O", 0.5909, 0.3795, 0.6479], ["Y", 0.6281, 0.5732, 0.9382], ["O", 0.6056, 0.0458, 0.3006], ["O", 0.8338, 0.5416, 0.9777], ["O", 0.9417, 0.4178, 0.4501], ["O", 0.4731, 0.4799, 0.4834], ["Al", 0.6069, 0.5468, 0.6484]]}, "structure_after_r2scan": {"lattice_angstrom": [[11.28, -0.225, -0.066], [-0.225, 11.107, 0.029], [-0.066, 0.029, 10.937]], "sites_fractional": [["O", 0.5761, 0.7563, 0.8534], ["O", 0.1835, 0.5591, 0.556], ["O", 0.1974, 0.9758, 0.0981], ["O", 0.7312, 0.5716, 0.751], ["Al", 0.1438, 0.9907, 0.476], ["O", 0.7058, 0.3296, 0.8713], ["O", 0.5926, 0.257, 0.1768], ["Al", 0.7345, 0.3355, 0.2191], ["Y", 0.1405, 0.3383, 0.9829], ["Al", 0.2793, 0.7717, 0.3476], ["O", 0.0258, 0.7021, 0.0884], ["Al", 0.5317, 0.0511, 0.7789], ["Al", 0.1385, 0.5874, 0.1427], ["O", 0.6933, 0.3605, 0.381], ["Al", 0.8403, 0.3818, 0.9427], ["O", 0.7364, 0.7105, 0.3238], ["Al", 0.9536, 0.2583, 0.7126], ["Y", 0.6148, 0.5328, 0.3457], ["Al", 0.6941, 0.288, 0.7168], ["Al", 0.2327, 0.7096, 0.6113], ["O", 0.2073, 0.6459, 0.2847], ["O", 0.496, 0.1736, 0.8943], ["O", 0.3587, 0.8057, 0.6817], ["O", 0.9893, 0.7671, 0.8576], ["Al", 0.9617, 0.6417, 0.9464], ["Al", 0.2641, 0.9454, 0.6966], ["O", 0.874, 0.7294, 0.5888], ["O", 0.7691, 0.784, 0.0505], ["O", 0.0033, 0.5128, 0.2119], ["O", 0.1538, 0.9593, 0.8213], ["O", 0.2601, 0.6698, 0.0488], ["Al", 0.871, 0.0159, 0.4311], ["O", 0.8963, 0.0019, 0.2753], ["Y", 0.3057, 0.5114, 0.3976], ["Y", 0.652, 0.1677, 0.0081], ["O", 0.1521, 0.3764, 0.3956], ["Y", 0.4121, 0.3576, 0.8345], ["Al", 0.1223, 0.5359, 0.7859], ["O", 0.7846, 0.8785, 0.7843], ["O", 0.9565, 0.3254, 0.8588], ["O", 0.4933, 0.5456, 0.7678], ["O", 0.6016, 0.7258, 0.5908], ["O", 0.2208, 0.0722, 0.5922], ["O", 0.6337, 0.1444, 0.6953], ["Al", 0.8217, 0.304, 0.4557], ["Y", 0.6195, 0.0558, 0.5043], ["O", 0.2028, 0.9016, 0.3568], ["O", 0.9952, 0.9839, 0.5117], ["O", 0.9922, 0.519, 0.6792], ["O", 0.7968, 0.0288, 0.0405], ["Y", 0.94, 0.1426, 0.143], ["Y", 0.3224, 0.0815, 0.9539], ["Al", 0.6477, 0.819, 0.7276], ["Y", 0.1592, 0.8239, 0.9797], ["O", 0.7137, 0.4914, 0.1795], ["Y", 0.8531, 0.6308, 0.1791], ["O", 0.9649, 0.1013, 0.7423], ["O", 0.3887, 0.0629, 0.2338], ["O", 0.3612, 0.3038, 0.2679], ["O", 0.2428, 0.4463, 0.8261], ["Al", 0.2205, 0.2195, 0.6537], ["Al", 0.2377, 0.0132, 0.2443], ["O", 0.204, 0.1979, 0.8143], ["Al", 0.07, 0.4425, 0.5461], ["O", 0.5607, 0.9112, 0.1285], ["O", 0.3208, 0.2728, 0.0218], ["O", 0.0854, 0.3004, 0.6265], ["O", 0.0836, 0.2811, 0.1931], ["O", 0.7548, 0.9035, 0.4617], ["O", 0.3493, 0.3055, 0.6266], ["O", 0.4993, 0.6918, 0.0409], ["O", 0.3669, 0.8695, 0.9444], ["O", 0.8116, 0.2896, 0.0741], ["Al", 0.4923, 0.187, 0.2858], ["Al", 0.4663, 0.8165, 0.5613], ["Al", 0.8475, 0.5777, 0.6417], ["Al", 0.2064, 0.2653, 0.2937], ["O", 0.1595, 0.8513, 0.5935], ["O", 0.4809, 0.909, 0.4325], ["Al", 0.0811, 0.0969, 0.846], ["Y", 0.7336, 0.9055, 0.2198], ["O", 0.4757, 0.4532, 0.0017], ["Al", 0.3769, 0.3994, 0.1224], ["O", 0.1962, 0.6769, 0.7691], ["Al", 0.7487, 0.7403, 0.4873], ["O", 0.174, 0.1169, 0.3449], ["O", 0.8008, 0.1443, 0.4752], ["O", 0.8744, 0.2816, 0.2904], ["Al", 0.4829, 0.9388, 0.2679], ["Y", 0.3738, 0.6697, 0.8586], ["O", 0.7267, 0.5651, 0.5224], ["Al", 0.7581, 0.9068, 0.9414], ["O", 0.3776, 0.0365, 0.7614], ["O", 0.3444, 0.7116, 0.4811], ["Y", 0.9666, 0.88, 0.693], ["O", 0.2295, 0.4567, 0.1311], ["O", 0.6092, 0.9747, 0.9079], ["O", 0.4339, 0.5421, 0.2355], ["O", 0.0618, 0.14, 0.9931], ["Al", 0.3884, 0.6695, 0.1478], ["O", 0.0656, 0.5307, 0.9358], ["O", 0.5007, 0.208, 0.4475], ["O", 0.8268, 0.3131, 0.634], ["Al", 0.0063, 0.3818, 0.2999], ["Al", 0.5181, 0.848, 0.9854], ["Al", 0.4786, 0.3304, 0.5422], ["O", 0.3883, 0.8021, 0.2394], ["O", 0.5597, 0.9302, 0.6612], ["O", 0.5873, 0.3758, 0.6523], ["Y", 0.6305, 0.5752, 0.9418], ["O", 0.6062, 0.0519, 0.2989], ["O", 0.8368, 0.542, 0.9775], ["O", 0.9431, 0.4215, 0.4508], ["O", 0.48, 0.4839, 0.4893], ["Al", 0.6031, 0.5443, 0.6448]]}, "run_times": ["r²SCAN and HSE06 on the channel's crystal in our DFT code (8 atoms): 9 s on 16 vCPUs (AMD EPYC).", "melt and quench of the insulator on the channel with PET-MAD, 10 runs (240 atoms): 453 to 1,575 s each on 16 vCPUs (AMD EPYC, Intel Xeon).", "r²SCAN relaxation of the stack in our DFT code, 10 runs (240 atoms): 89 to 199 s each on 16 vCPUs (Intel Xeon).", "melt, quench and vibrations of the glass with PET-MAD, on its energy's gradient, 6 runs (115 atoms): 2,266 to 3,329 s each on 4 vCPUs (AMD EPYC, Intel Xeon).", "r²SCAN relaxation of the glass in our DFT code, 6 runs (115 atoms): 130 to 375 s each on 16 vCPUs (Intel Xeon).", "levels of the glass in our DFT code, once with HSE06 and twice with dielectric-dependent PBE0, 6 runs (115 atoms): 246 to 623 s each on 16 vCPUs (Intel Xeon)."]}